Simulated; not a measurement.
{"formula": "YBiSe3", "space_group": "R3m", "property": "large polarons", "method": {"name": "r²SCAN+rVV10, by Fröhlich's model and Feynman's solution of it, from the band masses, the Born charges and the vibrations at Γ, with the response to a field in r²SCAN", "program": "dft", "known_error": "In our tests on six simple semiconductors and halides, the electrons' coupling lay within 20% of the value that follows from measurements in five (listed by Devreese, arXiv:cond-mat/0004497) and was half of it in CuCl (whose measured phonon we took from memory), and holes, edges of d or f bands and compounds of Pb, Bi or Po weren't tested."}, "notes": ["Spin–orbit coupling is left out. Where an edge is made of the levels of Bi or Se, other than s levels, it can change that carrier's mass severalfold, and the other values change with the mass.", "Masses are in electron masses, at the polar phonons' energy from each band edge, and α is the Fröhlich coupling. The model leaves out short-range forces, which can trap a carrier whatever its α.", "Here k is in the reciprocal vectors of the cell that is given.", "The remaining notes are on the crystal's structure and ground state.", "Without spin–orbit coupling, the gap in r²SCAN+rVV10 of a compound of Pb, Bi or Po can be far wider than the real one, as it is in PbTe and Bi₂Te₃.", "With spin–orbit coupling a gap in r²SCAN+rVV10 is usually too narrow, so it needn't be nearer the real one than the gap without."], "caution": "Some of these results are doubtful; see the notes after them.", "values": {"electron_frohlich_coupling": 1.08, "electron_polaron_binding_meV": 21, "electron_polaron_mass_m_e": 0.44, "hole_frohlich_coupling": 2.1, "hole_polaron_binding_meV": 42, "hole_polaron_mass_m_e": 1.5, "mean_longitudinal_polar_phonon_meV": 19}, "structure": {"cell": {"a": 4.126, "c": 29.045}, "sites": [["Y", "3a", 0, 0, 0], ["Bi", "3a", 0, 0, 0.201], ["Se", "3a", 0, 0, 0.3815], ["Se", "3a", 0, 0, 0.6048], ["Se", "3a", 0, 0, 0.8151]], "relaxed_in": "r²SCAN+rVV10", "starting_structure": "a calculated one, made by putting other elements into a structure from the Materials Project or the Crystallography Open Database and relaxing it with the learned potential PET-OMat"}, "ground_state": {"method": "r²SCAN+rVV10", "program": "dft", "energy_above_hull_meV_per_atom": 36, "magnetic_order": "none"}, "notes_on_the_results": {"notes": ["ε∞ is 9.58 and ε₀ is 27.4, and 1/ε∞ − 1/ε₀, as a mean over directions, is 0.0650. The longitudinal polar modes that screen most lie between 6 and 28 meV. One mean stands for them only roughly.", "Electrons, at the zone-boundary point k = (0, 0, 1.5): the conductivity mass is 0.36, and α uses ⟨√m⟩² = 0.37. Summed over the polar modes, α is 1.08, and with a mean phonon of 19 meV the length √(ħ/2mω) is 23.4 Å. The polaron is bound by 20.7 meV, and its mass is 0.44. By direction and band, the masses run from about 0.27 to 0.82 or more, so one mass stands for them only roughly.", "Holes, at the zone-boundary point k = (0, 0, 1.5): the conductivity mass is 0.89, and α uses ⟨√m⟩² = 1.4. Summed over the polar modes, α is 2.10, and with a mean phonon of 19 meV the length √(ħ/2mω) is 12.1 Å. The polaron is bound by 41.6 meV, and its mass is 1.5. With the band's anisotropy, the coupling adds to the polaron's mass, to first order, as α = 2.74 would in a round band. By direction and band, the masses run from about 0.37 to 2.7 or more, so one mass stands for them only roughly. The band is no ellipsoid, and by a rough estimate its warping could change the polaron's mass by a tenth to a fifth.", "Each band within 0.12 eV of an edge is calculated out to 0.4 Å⁻¹ from it, and interpolated smoothly between the calculated directions. The conductivity mass is from the carriers' mean squared speed in those bands, by Boltzmann's weights. Their kT is set to two fifths of the phonons' energy, so that a parabolic band's current would be carried at that energy.", "For the coupling and the range of masses, a band is taken as a parabola in each direction, which understates α and the polaron's mass where it flattens further out. Where it doesn't reach the phonons' energy, the parabola is fitted where it comes nearest to that, and is rough. In the coupling, a split-off band counts by its Boltzmann factor at 300 K, or is left out if it's over 0.04 eV away and flat in some direction. A polaron's mass is the conductivity mass times the factor that Feynman's whole solution gives for the ellipsoid that best fits its band.", "With so narrow a calculated gap, ε∞ and a light band's mass can be far off, and the polarons' values with them.", "Spin–orbit coupling more than halves the gap in r²SCAN+rVV10, so these values, which leave it out, may be far off."]}, "run_times": {"this_property": ["r²SCAN+rVV10 finite-difference Γ-point phonons with their ground state (5 atoms, 200 k-points): 1.7 min on 4 vCPUs (Intel Xeon Platinum 8259CL).", "r²SCAN DFPT permittivity and Born charges with their ground state (5 atoms, 200 k-points, further k-points of its own for the field's response): 26 s on 4 vCPUs (AMD EPYC).", "r²SCAN+rVV10 single point with band energies (5 atoms, 100 k-points, bands at 56 k-points): 22 s on 4 vCPUs (Intel Xeon).", "Together these used 9.9 vCPU-minutes."]}}